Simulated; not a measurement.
{"formula": "RbGdMnS3", "space_group": "Cmcm", "property": "altermagnetism and spin splitting", "method": {"name": "r²SCAN+rVV10", "program": "dft", "known_error": "Its classing of a given order agreed with a second analysis for all 137 antiferromagnets in our tests, so it is as sure as the calculated order and structure."}, "notes": ["These values belong to the calculated collinear order, which may well not be the real one, and another order would have others.", "The remaining notes are on the crystal's structure and ground state.", "Without a U, the gap in r²SCAN+rVV10 of a compound with moments on an open d shell can be several times too narrow.", "r²SCAN+rVV10 can choose the wrong magnetic order, or give one to a crystal that really has none."], "values": {"is_altermagnet": false, "largest_spin_moment_within_a_sphere_μB": 6.96, "best_other_order_less_best_altermagnet_meV_per_magnetic_atom": -19}, "structure": {"cell": {"a": 4.051, "b": 14.451, "c": 10.717}, "sites": [["Rb", "4c", 0, 0.2607, 0.25], ["Gd", "4a", 0, 0, 0], ["Mn", "4c", 0, 0.5392, 0.25], ["S", "4c", 0, 0.9458, 0.25], ["S", "8f", 0, 0.3774, 0.5621]], "relaxed_in": "r²SCAN+rVV10", "starting_structure": "a calculated one from the Open Quantum Materials Database"}, "ground_state": {"method": "r²SCAN+rVV10", "program": "dft", "energy_above_hull_meV_per_atom": 12, "magnetic_order": "antiferromagnetic"}, "notes_on_the_results": {"notes": ["In the calculated order, Mn spins are opposed in all of the Mn–Mn pairs at 4.05 Å and in none at 5.48 Å. In the calculated order, Gd spins are opposed in all of the Gd–Gd pairs at 4.05 Å and in all at 5.36 Å. The real crystal's pattern can be another.", "It isn't an altermagnet, since a translation takes one spin's atoms to the other's, which makes the two spins' bands the same at every k-point. Of the orders that were searched, the best altermagnet lies 19 meV per Gd or Mn atom higher. That compares the best order of each sort on the structure and k-points of the search's rougher runs, and so leaves out what each gains by relaxing."]}}